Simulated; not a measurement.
{"defect": "a vacancy of O", "passivant": "Mg in place of Hf beside it", "place": "1.2 Å into the amorphous HfO₂ from interface 1, amorphous HfO₂ under amorphous SiO₂", "stack": "amorphous HfO₂ on amorphous SiO₂", "series": ["the passivants of one O vacancy (at O222, a vacancy of O) in a stack of amorphous HfO₂ on amorphous SiO₂, by the passivant"], "model": "The clean cell has 225 atoms and is 11.0 × 11.0 Å in the plane. It repeats 12 Å of amorphous HfO₂ and 12 Å of amorphous SiO₂, with no vacuum. The periodic stack has 12 Å of amorphous HfO₂ and 12 Å of amorphous SiO₂, with two abrupt interfaces and no hydrogen. Both glasses were melted and quenched together, with walls to keep their cations from mixing, on the learned potential NEP89, and then annealed on the learned potential PET-MAD, while a restraint kept the layers from polarising along the normal. This one was chosen from 12 that r²SCAN relaxed, by their energies, gaps, built-in fields and odd coordinations. r²SCAN aged it by keeping whichever of 441 local disturbances lowered it, and relaxed its atoms and its period at a fixed area. It is one model of many possible local structures.", "method": "Plane-wave PAW DFT in our DFT code, with waves that fade out about a cutoff of 510 eV and end at 561, the one k-point (¼, ¼, ¼) and 0.01 eV of Gaussian smearing. The meta-GGA r²SCAN and the screened hybrid HSE06 each relaxed all the atoms, at a fixed lattice. The learned potential PET-MAD, which knows no charge, relaxed 34 starts of the bare defect and 87 with the passivant, and proposed their forms. Rough neutral single points, and then the relaxed states' orbitals, suggested which charges could be stable with the Fermi level between about -0.8 and 6.7 eV on HSE06's scale below. No charge past ±4 was tried, nor past ±2 in a cell that differs from the clean one only by an O atom or an added H. r²SCAN relaxed the likeliest forms, and any that were built by rule, with the charge +2, +1, 0 or −1 when bare and +4, +3, +2, +1, 0, −1, −2, −3 or −4 with the passivant. In each charge that the bare defect or the passivated one held, it also relaxed any new form among the lowest two that another learned potential found from those forms and 32 or more distortions. For the bare and the passivated defect that search had two rounds, whose starts and forms are counted together, repeats included. The second had more and other distortions, and handed up to twice as many forms to r²SCAN. HSE06 relaxed the lowest of them, and further starts. Each charge's lowest state was then solved again with a free spin and a search for lower electronic states. A charge counts only if it stays at the defect, and its periodic images are removed by this study's own solution of Komsa and Pasquarello's model for layered dielectrics. The single points are only of the charges that HSE06 holds. So small a cell can't show a shallow level. A layer's band edges are calculated apart, in the same functional on a k-mesh, and lined up by the potential at its inner atoms. They are the bulk material's, and lack a thin layer's confinement, though a monolayer's are those of the lone sheet. A crystal's have r²SCAN's shift from spin–orbit coupling, which nothing else has, and a glass's lie in the tails of its bands. No energy has vibrations or temperature.", "known_errors": "Against 10 measured activation energies of H₂'s reaction with dangling bonds and of the H's loss, with zero-point terms, HSE06 was 0.35 eV off on average (16% of their size). That missed our marks, but beat predicting no change between like cases. The others' mean misses were: HISS 0.36 eV (17%), r²SCAN 0.39 eV (18%). At the Si and Ge of a channel, its barriers counted from H₂ in the gas were on average 0.33 eV too low (21%), and its energies to free an H atom 0.48 eV too high (18%). Some of the measured barriers count from H₂ dissolved in the oxide, which could move that first error by 0.1 eV (6%) either way. Those are all in Si, SiGe, SiC or SiO₂, and no other material's, passivant's or step's energy was checked. r²SCAN's anharmonic X–H stretches were on average 2.6% from 12 measured ones, some of them on free surfaces. That failed our check, as it did no better between like cases than predicting no change. Against 10 measured levels of dangling bonds at Si and SiC under SiO₂, HSE06 was 0.58 eV off on average (28% of the gap). That failed our check, as it did no better between like cases than predicting no change. On Si its +1/0 levels were on average 0.31 eV too low (28%), and its 0/−1 levels 0.13 eV too high (12%). On SiC those of a C adatom over a second-layer C, which may not be the measured centre, were 2.01 eV too high (62%). Against 46 measured levels of main-group defects in bulk crystals, placed in the middle of such stacks' channels, HSE06 gave a value for 43, and was 0.13 eV off on average (7% of the gap). That missed our marks, but beat predicting no change between like cases. Against 24 measured levels of transition metals placed likewise, HSE06 was 0.18 eV off on average (13% of the gap). That passed our check. Against 9 measured levels in insulators, which are less surely assigned, HSE06 gave a value for 7, and was 0.54 eV off on average (8% of the insulator's calculated gap), mostly too low. That missed our marks, but beat predicting no change between like cases. Against 36 measured valence offsets at insulators, HSE06 was 0.73 eV off on average (36% of their size), mostly too low. That missed our marks, but beat predicting no change between like cases. HSE06's isotropic hyperfine couplings were a median of 22% from 9 measured ones. That missed our marks, but beat predicting no change between like cases. This stack's HSE06 barrier for holes from amorphous HfO₂ into amorphous SiO₂, as a mean over its interfaces, is 0.37 eV (36%) under the median of 2 laboratories' measurements. A 4×4 k-mesh moved r²SCAN's formation energies of seven defects by up to 0.03 eV (about 1%) in a stack on Si that is 12 Å wide, and a Si vacancy's by 0.18 eV (about 5%) in one of 11 Å. The search for forms had one round unless the method says two, and it can miss a lower one, above all in a glass. After one round, a harder search put some charge over 0.1 eV lower in r²SCAN in 18 of 70 random defects, by 0.55 eV on average (19% of those formation energies) and up to 1.3. After two, a third round did so in 8 of 50 others, by 0.47 eV on average (23% of those formation energies) and up to 1.0. A state with fewer than two unpaired electrons had our DFT code's light search for lower electronic states, and its standard one lowered none of 180 such states. In 139 defects, VASP's r²SCAN levels on the same structures differed by 0.02 eV on average (0.8% of the first layer's HSE06 gap). In 73 cases drawn at random, a wider search from another seed found a passivated form over 0.1 eV lower in r²SCAN for 21, by up to 3.44 eV (74% of its binding energy). In 69 cases, VASP's r²SCAN binding energy on the same structures differed by 0.03 eV on average (0.5%).", "notes": ["Bare: In r²SCAN charge +2 lies 0.79 eV lower, by its relaxation alone, once the defect has moved to a site nearby, which isn't counted here.", "Bare: No vacancy was annealed. An ionic glass can close up around an ionised one, so charge +2 may reach lower forms, which would raise its levels. In two bulk cells of amorphous IGZO, anneals gained 0.5 to 0.9 eV, though much of that may have been the glass's own ageing.", "With the passivant: In r²SCAN charge +1 lies 1.17 eV lower, by its relaxation alone, once the defect has moved to a site nearby, which isn't counted here.", "With the passivant: In r²SCAN charge 0 lies 0.40 eV lower, by its relaxation alone, once the defect has moved to a site nearby, which isn't counted here.", "With the passivant: In r²SCAN charge −1 lies 0.51 eV lower, by its relaxation alone, once the defect has moved to a site nearby, which isn't counted here.", "With the passivant: A level within about 1 eV of an edge of amorphous HfO₂ may be that of a carrier which the glass traps by itself, beside the defect.", "With the passivant: At a level outside the gap of amorphous HfO₂, one of the two charges would in time give its carrier to those bands. It stays at the defect here, since this thin cell's gap is wider or its own atoms hold it."], "conventions": "Edges, levels and orbitals count from each functional's own valence edge of amorphous HfO₂, where that layer comes nearest to the bare defect. A built-in field makes that edge vary with depth, which moves any energy that changes the charge. A binding energy is what it takes to remove the passivant, and a reaction energy is negative where passivation gives energy off. A solid element has its r²SCAN structure, a dense k-mesh, and no spin unless it's Cr, Mn, Fe, Co or Ni. A hybrid's energy for a metal is a doubtful zero, as the program often warned there of an unstable state, and its search lowered Co and Ni by 0.1 to 0.3 eV an atom. An energy at an edge or at mid-gap has the Fermi level there in amorphous HfO₂, and each defect in its lowest held charge. Atoms keep their numbers in the clean stack, added ones follow those, and z runs across the layers. Each near atom is at its periodic image nearest the defect, so a bond may cross the cell's edge. An IAO charge is an atom's charge in our DFT code's intrinsic atomic orbitals.", "band_edges_eV": {"HSE06": {"amorphous HfO₂": {"valence": 0.0, "conduction": 5.55}, "amorphous SiO₂": {"valence": -0.81, "conduction": 6.66}}, "HISS": {"amorphous HfO₂": {"valence": 0.0, "conduction": 6.36}, "amorphous SiO₂": {"valence": -0.92, "conduction": 7.62}}, "TASK": {"amorphous HfO₂": {"valence": 0.0, "conduction": 5.32}, "amorphous SiO₂": {"valence": -0.83, "conduction": 7.67}}, "r²SCAN": {"amorphous HfO₂": {"valence": 0.0, "conduction": 4.44}, "amorphous SiO₂": {"valence": -0.73, "conduction": 5.63}}}, "reaction_energy_at_mid-gap_eV": {"exchanging atoms with hcp Mg and hcp Hf": {"HSE06": 1.9, "HISS": 2.33, "r²SCAN": 1.34}}, "effect on the gap of amorphous HfO₂": {"bare, it has a deep level in the gap; with the passivant, it has a deep level in the gap": ["HSE06", "HISS", "TASK", "r²SCAN"]}, "lowest_held_charges_as_the_Fermi_level_rises_through_that_gap": {"bare": {"HSE06": ["+2", "0"], "HISS": ["+2", "0"], "TASK": ["+2", "0"], "r²SCAN": ["+2", "0"]}, "passivated": {"HSE06": ["0", "−2"], "HISS": ["+1", "0", "−2"], "TASK": ["0", "−2"], "r²SCAN": ["0", "−2"]}}, "charge_transition_levels_eV": {"bare": {"+2/+1, which are never the lowest together in HSE06": {"HSE06": 3.97, "HISS": 4.49, "TASK": 3.62, "r²SCAN": 3.05}, "+2/0": {"HSE06": 3.84, "HISS": 4.39, "TASK": 3.49, "r²SCAN": 3.01}, "+1/0, which are never the lowest together in HSE06": {"HSE06": 3.7, "HISS": 4.3, "TASK": 3.35, "r²SCAN": 2.97}}, "passivated": {"+1/0": {"HSE06": -0.11, "HISS": 0.49, "TASK": -0.84, "r²SCAN": -0.78}, "0/−1, which are never the lowest together in HSE06": {"HSE06": 5.26, "HISS": 5.9, "TASK": 4.55, "r²SCAN": 4.41}, "0/−2": {"HSE06": 4.9, "HISS": 5.55, "TASK": 4.42, "r²SCAN": 4.12}, "−1/−2, which are never the lowest together in HSE06": {"HSE06": 4.53, "HISS": 5.2, "TASK": 4.29, "r²SCAN": 3.82}}}, "agreement_of_the_functionals": {"all_give_the_reaction_with_the_elements_one_sign": true}, "bare_at_mid-gap_in_HSE06": [{"charge": "+2", "net_spin_moment_mu_B": 0, "atoms": [{"atom": "Hf24", "bonds_angstrom": {"O72": 1.946, "O191": 2.018, "O162": 2.038, "O195": 2.071, "O80": 2.075}, "iao_charge": 1.65, "iao_charge_in_the_clean_stack": 1.61}, {"atom": "Hf40", "bonds_angstrom": {"O46": 1.954, "O207": 2.05, "O114": 2.058, "O198": 2.083, "O209": 2.088}, "iao_charge": 1.69, "iao_charge_in_the_clean_stack": 1.68}, {"atom": "Hf20", "bonds_angstrom": {"O50": 2.0, "O195": 2.068, "O91": 2.097, "O106": 2.138, "O69": 2.152, "O109": 2.165}, "iao_charge": 1.53, "iao_charge_in_the_clean_stack": 1.57}, {"atom": "Hf3", "bonds_angstrom": {"O78": 1.927, "O80": 1.997, "O120": 2.005, "O79": 2.024, "O109": 2.162}, "iao_charge": 1.51, "iao_charge_in_the_clean_stack": 1.56}, {"atom": "O114", "bonds_angstrom": {"Hf40": 2.058, "Hf36": 2.079, "Hf25": 2.21}, "bond_angles_degrees": [102.7, 106.7, 109.1], "iao_charge": -0.8, "iao_charge_in_the_clean_stack": -0.81}, {"atom": "Hf10", "bonds_angstrom": {"O179": 1.921, "O177": 2.014, "O215": 2.021, "O91": 2.035, "O195": 2.404}, "iao_charge": 1.62, "iao_charge_in_the_clean_stack": 1.6}, {"atom": "O220", "bonds_angstrom": {"Hf17": 2.006, "Hf8": 2.126, "Hf25": 2.14}, "bond_angles_degrees": [105.1, 120.3, 122.4], "iao_charge": -0.78, "iao_charge_in_the_clean_stack": -0.79}, {"atom": "Hf17", "bonds_angstrom": {"O194": 1.95, "O220": 2.006, "O219": 2.034, "O56": 2.055, "O211": 2.099}, "iao_charge": 1.57, "iao_charge_in_the_clean_stack": 1.56}], "distances_across_the_defect_angstrom": {"Hf24–Hf20": 3.66, "Hf24–Hf40": 4.73, "Hf40–Hf20": 4.83}, "new_bonds_angstrom": {"Hf14–O171": 2.52, "Hf40–O209": 2.09}, "broken_bonds_angstrom": {"Hf3–O114": 3.24, "Hf10–O220": 3.05, "Hf17–O78": 3.15, "Hf28–O89": 2.86, "Hf33–O195": 3.01, "Hf40–O50": 3.15}, "largest_move_of_a_host_atom_angstrom": {"within 5 Å": 1.16, "beyond": 0.82}, "included_correction_for_periodic_images_eV": 0.14}], "passivated_in_HSE06": [{"charge": "+1", "net_spin_moment_mu_B": 1, "atoms": [{"atom": "Mg226", "bonds_angstrom": {"O191": 1.919, "O162": 1.931, "O80": 1.942, "O72": 2.058}, "bond_angles_degrees": [81.9, 101.8, 103.2, 104.6, 113.8, 148.2], "iao_charge": 1.66}, {"atom": "Hf40", "bonds_angstrom": {"O46": 1.972, "O198": 2.001, "O50": 2.088, "O114": 2.165, "O207": 2.197}, "iao_charge": 1.7, "iao_charge_in_the_clean_stack": 1.68}, {"atom": "Hf20", "bonds_angstrom": {"O195": 2.029, "O106": 2.068, "O69": 2.1, "O109": 2.136, "O91": 2.139, "O50": 2.214}, "iao_charge": 1.55, "iao_charge_in_the_clean_stack": 1.57}, {"atom": "O72", "bonds_angstrom": {"Si126": 1.692, "Mg226": 2.058}, "bond_angles_degrees": [139.4], "iao_charge": -0.59, "iao_charge_in_the_clean_stack": -0.85}, {"atom": "Hf28", "bonds_angstrom": {"O75": 2.016, "O115": 2.024, "O216": 2.04, "O183": 2.048, "O92": 2.113, "O212": 2.365}, "iao_charge": 1.59, "iao_charge_in_the_clean_stack": 1.59}, {"atom": "O89", "bonds_angstrom": {"Hf26": 1.989, "Hf2": 2.233, "Hf31": 2.262}, "bond_angles_degrees": [87.3, 108.2, 148.0], "iao_charge": -0.78, "iao_charge_in_the_clean_stack": -0.8}], "distances_across_the_defect_angstrom": {"Hf40–Hf20": 4.04}, "new_bonds_angstrom": {"Hf14–O171": 2.56, "O72–Mg226": 2.06, "O80–Mg226": 1.94, "O162–Mg226": 1.93, "O191–Mg226": 1.92}, "broken_bonds_angstrom": {"Hf28–O89": 2.85}, "largest_move_of_a_host_atom_angstrom": {"within 5 Å": 0.57, "beyond": 0.19}, "hirshfeld_spins": {"O72": 0.81}, "hyperfine_couplings_MHz": [{"atom": "O72", "isotope": "O-17", "isotropic": -45.6, "principal_values": [-309.9, 86.2, 86.9]}, {"atom": "O179", "isotope": "O-17", "isotropic": -10.8, "principal_values": [-47.2, 7.4, 7.6]}, {"atom": "Si126", "isotope": "Si-29", "isotropic": 32.9, "principal_values": [31.4, 33.0, 34.3]}, {"atom": "O58", "isotope": "O-17", "isotropic": -7.3, "principal_values": [-12.2, -4.8, -4.7]}], "localised_orbitals": [{"eV": 1.47, "spin": "down", "filling": 0.0, "share_on_the_near_atoms": 0.83, "largest_shares": {"O72": 0.79}}, {"eV": 5.15, "spin": "up", "filling": 0.0, "share_on_the_near_atoms": 0.66, "largest_shares": {"Hf40": 0.18, "Hf20": 0.17, "O50": 0.07, "Hf34": 0.06}}, {"eV": 5.16, "spin": "down", "filling": 0.0, "share_on_the_near_atoms": 0.66, "largest_shares": {"Hf40": 0.18, "Hf20": 0.17, "O50": 0.07, "Hf34": 0.06}}], "included_correction_for_periodic_images_eV": 0.02}, {"charge": "0", "net_spin_moment_mu_B": 0, "atoms": [{"atom": "Mg226", "bonds_angstrom": {"O72": 1.863, "O80": 1.944, "O162": 1.945, "O191": 1.992}, "bond_angles_degrees": [93.6, 99.7, 100.6, 105.9, 114.5, 135.8], "iao_charge": 1.65}, {"atom": "Hf40", "bonds_angstrom": {"O46": 1.995, "O98": 2.13, "O50": 2.138, "O198": 2.149, "O207": 2.261, "O209": 2.365, "O114": 2.519}, "iao_charge": 1.69, "iao_charge_in_the_clean_stack": 1.68}, {"atom": "Hf20", "bonds_angstrom": {"O195": 2.051, "O80": 2.076, "O50": 2.158, "O91": 2.182, "O106": 2.185, "O69": 2.186, "O109": 2.297}, "iao_charge": 1.55, "iao_charge_in_the_clean_stack": 1.57}, {"atom": "Hf2", "bonds_angstrom": {"O97": 2.006, "O108": 2.035, "O103": 2.036, "O89": 2.13, "O211": 2.162, "O120": 2.178}, "iao_charge": 1.52, "iao_charge_in_the_clean_stack": 1.54}, {"atom": "O105", "bonds_angstrom": {"Hf31": 2.049, "Hf39": 2.151, "Hf29": 2.256}, "bond_angles_degrees": [107.0, 110.7, 141.7], "iao_charge": -0.8, "iao_charge_in_the_clean_stack": -0.77}, {"atom": "Hf6", "bonds_angstrom": {"O107": 1.942, "O119": 2.022, "O77": 2.042, "O191": 2.117, "O171": 2.156, "O180": 2.612}, "iao_charge": 1.56, "iao_charge_in_the_clean_stack": 1.6}, {"atom": "O80", "bonds_angstrom": {"Mg226": 1.944, "Hf3": 2.031, "Hf20": 2.076}, "bond_angles_degrees": [112.3, 116.2, 129.9], "iao_charge": -0.95, "iao_charge_in_the_clean_stack": -0.8}, {"atom": "O98", "bonds_angstrom": {"Hf14": 2.079, "Hf34": 2.083, "Hf40": 2.13}, "bond_angles_degrees": [105.9, 106.7, 109.0], "iao_charge": -0.77, "iao_charge_in_the_clean_stack": -0.76}], "distances_across_the_defect_angstrom": {"Hf40–Hf20": 4.15}, "new_bonds_angstrom": {"Hf6–O180": 2.61, "Hf9–O64": 2.78, "Hf9–O100": 2.33, "Hf14–O171": 2.35, "Hf20–O80": 2.08, "Hf35–O120": 2.5, "Hf39–O105": 2.15, "Hf40–O98": 2.13, "Hf40–O209": 2.36, "O44–Si136": 1.87, "O72–Mg226": 1.86, "O80–Mg226": 1.94, "O162–Mg226": 1.94, "O191–Mg226": 1.99}, "broken_bonds_angstrom": {"Hf2–O105": 2.91, "Hf6–O80": 3.33, "Hf6–O98": 3.36, "Hf9–O204": 3.15, "Hf11–O69": 3.09, "Hf17–O78": 3.06, "Hf28–O89": 3.31}, "largest_move_of_a_host_atom_angstrom": {"within 5 Å": 1.32, "beyond": 0.76}, "included_correction_for_periodic_images_eV": -0.02, "near_atoms_angstrom": {"Mg226": [0.03, -0.98, 0.34], "O80": [-0.24, -0.25, -1.44], "O162": [-1.75, -0.71, 1.08], "O72": [1.4, -0.97, 1.6], "Hf20": [1.18, 1.12, -2.09], "O50": [0.09, 2.58, -0.93], "O195": [2.33, -0.46, -1.46], "O191": [-0.12, -2.87, -0.28], "O114": [-2.49, 1.15, -1.1], "Hf3": [-1.89, -0.26, -2.62], "Hf40": [-1.66, 3.17, 0.15], "Si154": [-2.29, -1.05, 2.57], "Si126": [2.91, -1.43, 1.68], "O91": [3.02, 1.88, -1.18], "O109": [-0.55, 1.07, -3.59], "O207": [-2.96, 1.95, 1.54], "O197": [-1.22, -0.66, 3.67], "O46": [-0.59, 3.63, 1.77], "Hf6": [0.38, -3.41, -2.26], "O107": [0.8, -2.01, -3.54], "Si153": [0.13, -4.1, 0.76], "O106": [1.93, 0.18, -3.91], "O77": [2.38, -3.24, -1.88], "O69": [1.75, 2.99, -3.07], "Hf34": [0.79, 4.37, -1.84], "O198": [-3.23, 3.58, -1.25], "O120": [-1.59, -1.22, -4.59], "O98": [-1.1, 4.81, -1.08], "O180": [0.98, -5.03, -0.3], "O171": [-1.2, -4.21, -3.49], "O209": [-3.34, 4.61, 0.98], "Hf14": [-2.37, 4.89, -2.72], "O119": [1.07, -5.06, -3.21], "O97": [-2.69, 1.19, -5.69], "Hf2": [-2.93, -0.72, -6.24], "O108": [-3.7, -2.51, -5.66], "O103": [-1.42, -1.55, -7.33], "O211": [-5.05, -0.31, -6.13], "Hf39": [-0.21, 2.23, -7.87], "Hf29": [-3.66, 2.38, -7.07], "O105": [-2.09, 1.24, -8.22], "O89": [-3.69, -0.82, -8.22], "Hf31": [-1.8, -0.51, -9.26]}}, {"charge": "−1", "net_spin_moment_mu_B": 1, "atoms": [{"atom": "Mg226", "bonds_angstrom": {"O191": 2.03, "O162": 2.061, "O80": 2.098, "O72": 2.176, "O195": 2.203}, "iao_charge": 1.62}, {"atom": "Hf40", "bonds_angstrom": {"O46": 2.032, "O114": 2.126, "O50": 2.142, "O207": 2.264, "O162": 2.312, "O198": 2.44}, "iao_charge": 1.49, "iao_charge_in_the_clean_stack": 1.68}, {"atom": "Hf20", "bonds_angstrom": {"O195": 2.053, "O109": 2.106, "O106": 2.131, "O91": 2.134, "O69": 2.17, "O50": 2.211}, "iao_charge": 1.35, "iao_charge_in_the_clean_stack": 1.57}, {"atom": "Hf10", "bonds_angstrom": {"O91": 2.051, "O215": 2.071, "O195": 2.091, "O177": 2.124, "O179": 2.174, "O72": 2.19}, "iao_charge": 1.6, "iao_charge_in_the_clean_stack": 1.6}, {"atom": "O220", "bonds_angstrom": {"Hf17": 1.964, "Hf8": 2.045, "Hf25": 2.197}, "bond_angles_degrees": [102.7, 104.5, 132.1], "iao_charge": -0.76, "iao_charge_in_the_clean_stack": -0.79}, {"atom": "Hf36", "bonds_angstrom": {"O210": 1.914, "O44": 1.981, "O179": 2.051, "O177": 2.073, "O207": 2.259, "O114": 2.766, "O88": 2.781}, "iao_charge": 1.59, "iao_charge_in_the_clean_stack": 1.56}, {"atom": "O162", "bonds_angstrom": {"Si154": 1.645, "Mg226": 2.061, "Hf40": 2.312}, "bond_angles_degrees": [107.1, 121.2, 131.6], "iao_charge": -1.03, "iao_charge_in_the_clean_stack": -0.85}], "distances_across_the_defect_angstrom": {"Hf40–Hf20": 3.62}, "new_bonds_angstrom": {"Hf10–O72": 2.19, "Hf36–O88": 2.78, "Hf36–O179": 2.05, "Hf40–O162": 2.31, "O72–Mg226": 2.18, "O80–Mg226": 2.1, "O162–Mg226": 2.06, "O191–Mg226": 2.03, "O195–Mg226": 2.2}, "broken_bonds_angstrom": {"Hf10–O220": 3.09, "Hf36–O162": 3.3}, "largest_move_of_a_host_atom_angstrom": {"within 5 Å": 1.14, "beyond": 0.42}, "hirshfeld_spins": {"Hf40": 0.34, "Hf20": 0.27, "Mg226": 0.09}, "hyperfine_couplings_MHz": [{"atom": "Hf40", "isotope": "Hf-177", "isotropic": 124.4, "principal_values": [112.7, 123.0, 137.4]}, {"atom": "Hf20", "isotope": "Hf-177", "isotropic": 100.6, "principal_values": [88.7, 95.5, 117.6]}, {"atom": "O162", "isotope": "O-17", "isotropic": -40.1, "principal_values": [-47.5, -36.5, -36.3]}, {"atom": "O50", "isotope": "O-17", "isotropic": -14.1, "principal_values": [-26.6, -8.1, -7.5]}], "localised_orbitals": [{"eV": 3.36, "spin": "up", "filling": 1.0, "share_on_the_near_atoms": 0.9, "largest_shares": {"Hf40": 0.27, "Hf20": 0.2, "O50": 0.11, "Mg226": 0.1}}, {"eV": 5.36, "spin": "down", "filling": 0.0, "share_on_the_near_atoms": 0.8, "largest_shares": {"Hf40": 0.23, "Hf20": 0.21, "O50": 0.08, "Mg226": 0.07}}], "included_correction_for_periodic_images_eV": -0.01}, {"charge": "−2", "net_spin_moment_mu_B": 0, "atoms": [{"atom": "Mg226", "bonds_angstrom": {"O162": 2.053, "O191": 2.068, "O80": 2.156, "O195": 2.193, "O72": 2.293}, "iao_charge": 1.57}, {"atom": "Hf40", "bonds_angstrom": {"O46": 2.048, "O50": 2.095, "O114": 2.134, "O162": 2.239, "O207": 2.455}, "iao_charge": 1.27, "iao_charge_in_the_clean_stack": 1.68}, {"atom": "Hf20", "bonds_angstrom": {"O195": 2.061, "O91": 2.111, "O109": 2.146, "O50": 2.195, "O106": 2.2, "O69": 2.286}, "iao_charge": 1.19, "iao_charge_in_the_clean_stack": 1.57}, {"atom": "Hf10", "bonds_angstrom": {"O91": 2.066, "O215": 2.076, "O195": 2.091, "O177": 2.118, "O72": 2.155, "O179": 2.182}, "iao_charge": 1.6, "iao_charge_in_the_clean_stack": 1.6}, {"atom": "O220", "bonds_angstrom": {"Hf17": 1.955, "Hf8": 2.045, "Hf25": 2.212}, "bond_angles_degrees": [102.5, 103.8, 132.6], "iao_charge": -0.75, "iao_charge_in_the_clean_stack": -0.79}, {"atom": "Hf36", "bonds_angstrom": {"O210": 1.919, "O44": 2.001, "O179": 2.079, "O177": 2.082, "O207": 2.194, "O114": 2.591}, "iao_charge": 1.58, "iao_charge_in_the_clean_stack": 1.56}, {"atom": "O162", "bonds_angstrom": {"Si154": 1.635, "Mg226": 2.053, "Hf40": 2.239}, "bond_angles_degrees": [94.8, 128.3, 136.1], "iao_charge": -1.01, "iao_charge_in_the_clean_stack": -0.85}, {"atom": "O198", "bonds_angstrom": {"Hf14": 2.04, "Hf19": 2.094, "Hf25": 2.285}, "bond_angles_degrees": [94.5, 101.3, 102.4], "iao_charge": -0.79, "iao_charge_in_the_clean_stack": -0.81}], "distances_across_the_defect_angstrom": {"Hf40–Hf20": 3.31}, "new_bonds_angstrom": {"Hf10–O72": 2.16, "Hf36–O179": 2.08, "Hf40–O162": 2.24, "O72–Mg226": 2.29, "O80–Mg226": 2.16, "O162–Mg226": 2.05, "O191–Mg226": 2.07, "O195–Mg226": 2.19}, "broken_bonds_angstrom": {"Hf10–O220": 3.06, "Hf36–O162": 3.14, "Hf40–O198": 2.92}, "largest_move_of_a_host_atom_angstrom": {"within 5 Å": 1.23, "beyond": 0.33}, "localised_orbitals": [{"eV": 3.77, "spin": "both", "filling": 1.0, "share_on_the_near_atoms": 0.91, "largest_shares": {"Hf40": 0.3, "Hf20": 0.22, "Mg226": 0.14, "O50": 0.06}}], "included_correction_for_periodic_images_eV": 0.09}], "higher_forms_with_the_passivant": {"charge 0": {"r²SCAN": [{"eV_higher": 0.69, "net_spin_moment_mu_B": 0, "new_bonds_angstrom": {"Hf10–O72": 2.22, "Hf36–O88": 2.63, "Hf36–O179": 2.03, "Hf40–O162": 2.44, "O72–Mg226": 2.09, "O80–Mg226": 2.06, "O162–Mg226": 2.05, "O191–Mg226": 2.01, "O195–Mg226": 2.21}, "broken_bonds_angstrom": {"Hf10–O220": 3.12, "Hf36–O114": 2.99, "Hf36–O162": 3.47}}, {"eV_higher": 0.93, "net_spin_moment_mu_B": 0, "new_bonds_angstrom": {"Hf14–O171": 2.64, "O72–Mg226": 1.88, "O80–Mg226": 2.01, "O162–Mg226": 1.96, "O191–Mg226": 1.95}}]}, "charge −1": {"HSE06": [{"eV_higher": 0.12, "net_spin_moment_mu_B": 1, "new_bonds_angstrom": {"Hf10–O72": 2.0, "Hf36–O179": 2.05, "O80–Mg226": 1.96, "O162–Mg226": 1.95, "O191–Mg226": 1.91, "O206–Mg226": 2.45, "O210–Mg226": 2.01}, "broken_bonds_angstrom": {"Hf10–O220": 3.01}}], "r²SCAN": [{"eV_higher": 0.15, "net_spin_moment_mu_B": 1, "new_bonds_angstrom": {"Hf10–O72": 2.0, "Hf36–O179": 2.04, "Hf40–O162": 2.81, "O80–Mg226": 1.96, "O162–Mg226": 1.96, "O191–Mg226": 1.91, "O206–Mg226": 2.4, "O210–Mg226": 2.01}, "broken_bonds_angstrom": {"Hf10–O220": 2.98}}, {"eV_higher": 0.25, "net_spin_moment_mu_B": 1, "new_bonds_angstrom": {"O72–Mg226": 1.9, "O80–Mg226": 2.06, "O162–Mg226": 1.98, "O191–Mg226": 2.01}}]}, "charge −2": {"r²SCAN": [{"eV_higher": 0.42, "net_spin_moment_mu_B": 0, "new_bonds_angstrom": {"O72–Mg226": 1.93, "O80–Mg226": 2.12, "O162–Mg226": 2.02, "O191–Mg226": 2.1}}]}}, "charges_tried_and_not_held_with_the_passivant": {"HSE06": {"+2": "the charge or a change of bonds went elsewhere in the stack", "−3": "an electron lay in the stack's own empty states, wholly or in part"}, "r²SCAN": {"+4": "a hole lay in the stack's own filled states, wholly or in part", "+3": "a hole lay in the stack's own filled states, wholly or in part", "+2": "the charge or a change of bonds went elsewhere in the stack", "−3": "an electron lay in the stack's own empty states, wholly or in part", "−4": "an electron lay in the stack's own empty states, wholly or in part"}}, "run_times": ["r²SCAN relaxation in our DFT code, 11 runs (224 to 225 atoms): 109 to 1,127 s each on 16 vCPUs (AMD EPYC, AMD EPYC 9755, Intel Xeon, Intel Xeon 6975P-C).", "search of the defect's forms with the learned potential PET-MAD, 4 runs (224 atoms): 139 to 534 s each on 16 vCPUs (AMD EPYC, Intel Xeon).", "r²SCAN single point with a search for lower states in our DFT code, 4 runs (224 to 225 atoms): 203 to 686 s each on 16 vCPUs (AMD EPYC, Intel Xeon).", "r²SCAN rough single points on the proposed forms in our DFT code, 8 runs (224 atoms): 60 to 263 s each on 16 vCPUs (AMD EPYC, AMD EPYC 9755, Intel Xeon, Intel Xeon Platinum 8375C).", "relaxations with a learned potential, and not DFT, 14 runs (224 atoms): 4 to 24 s each on one shared H100.", "HSE06 relaxation in our DFT code, 3 runs (224 to 225 atoms): 633 to 822 s each on 16 vCPUs (AMD EPYC, Intel Xeon).", "HSE06 single point with a search for lower states in our DFT code (225 atoms): 48 s on one H200.", "HSE06 relaxation in our DFT code, 3 runs (224 atoms): 609 to 4,253 s each on 32 vCPUs (AMD EPYC, AMD EPYC 9755, Intel Xeon).", "HSE06 single point with a search for lower states in our DFT code, 3 runs (224 atoms): 1,057 to 2,502 s each on 32 vCPUs (AMD EPYC, AMD EPYC 9755, Intel Xeon).", "HISS single point with a search for lower states in our DFT code, 7 runs (224 atoms): 61 to 89 s each on one H100.", "HISS single point with a search for lower states in our DFT code (225 atoms): 75 s on one H200.", "TASK single point with a search for lower states in our DFT code, 7 runs (224 atoms): 15 to 27 s each on one H100.", "TASK single point with a search for lower states in our DFT code (225 atoms): 191 s on 16 vCPUs (AMD EPYC).", "r²SCAN relaxation in our DFT code, 63 runs (224 to 225 atoms): 14 to 42 s each on one H100.", "r²SCAN single point with a search for lower states in our DFT code, 4 runs (224 atoms): 15 to 24 s each on one H100.", "HSE06 relaxation in our DFT code, 7 runs (224 atoms): 20 to 105 s each on one H100.", "HSE06 single point with a search for lower states in our DFT code, 4 runs (224 atoms): 45 to 63 s each on one H100."]}